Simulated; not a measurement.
{"formula": "AgCuCdSnSe4", "space_group": "I-4", "property": "point defect", "of": {"defect": "Fe on Sn's site"}, "method": {"name": "HSE06 supercell at one k-point, with the atoms held where r²SCAN+rVV10 left them after a search in PBEsol, and corrected for its size", "program": "VASP 6.6.1, with our DFT code for the band gap and the permittivities, our DFT code for the step to the valence-band top, and pydefect 0.10.1 for the correction", "known_error": "Twelve levels of V to Ni in five semiconductors, none an oxide or halide, lay 0.2 eV too near the valence band on average and up to 0.75; those tests had no host whose gap r²SCAN closes. Any check of this hybrid's levels against measurement, here or in the notes, used r²SCAN's step from the supercell's highest filled level to the valence-band top. None was repeated with the hybrid's own step, which is used here. That step is calculated in our DFT code, and is taken to be the same in VASP."}, "notes": ["Where Fe has a partly filled d or f shell, its levels are less sure, since its structures and spins come from semilocal functionals, and a hybrid too can misplace such a shell.", "Only the nearest neighbours are listed, so longer bonds may be left out.", "The values leave out spin–orbit coupling.", "The remaining notes are on the crystal's structure and ground state.", "r²SCAN+rVV10 puts Cu's and Ag's filled d levels too high, so such a compound's gap is typically 0.6 to 1.1 eV too narrow, and can close."], "caution": "Some of these results are doubtful; see the notes after them.", "values": {"host_band_gap_eV": 0.61, "stable_charges": [0, -1], "transition_levels": [{"charges": "0/-1", "above_valence_band_eV": null, "below_conduction_band_eV": null}]}, "structure": {"cell": {"a": 5.824, "c": 12.162}, "sites": [["Ag", "2a", 0, 0, 0], ["Cu", "2c", 0, 0.5, 0.25], ["Cd", "2b", 0, 0, 0.5], ["Sn", "2d", 0, 0.5, 0.75], ["Se", "8g", 0.2362, 0.2599, 0.1341]], "relaxed_in": "r²SCAN+rVV10", "starting_structure": "a calculated one from the Open Quantum Materials Database"}, "ground_state": {"method": "r²SCAN+rVV10", "program": "our DFT code", "energy_above_hull_meV_per_atom": 24, "magnetic_order": "none"}, "notes_on_the_results": {"notes": ["Charges from +2 to −4 were calculated, in a supercell of 48 atoms whose images lie 11.0 Å apart. There, at one mean-value k-point, away from Γ, VASP relaxed 33 defect structures with PBEsol, and then, with r²SCAN+rVV10, the best at each charge that the defect held. A relaxation stops, often at its first step in the second functional, once it is predicted to gain under 4 meV more in the first or 8 meV in the second, and that gain is counted. One that runs out of steps may have up to 50 meV left. The size correction (after Kumagai and Oba) uses a static permittivity of 12.7 to 14.7 by axis, from our DFT code's perturbation theory with r²SCAN. That functional gives this crystal next to no gap, so the permittivity is a rough one, from a coarse k-mesh that avoids the points of high symmetry.", "VASP then ran HSE06 on four of the defect's structures and on the perfect cell, with the atoms held. Those are the states that were stable in r²SCAN or might become so, with any other spin that lay lowest in PBEsol but that neither of the two could hold, and the hybrid hasn't tested any other charge. The valence-band top is the perfect cell's highest level, moved by HSE06's own step from its k-point to the true top, and the gap of 0.6 eV is HSE06's by our DFT code. The step from the perfect cell's highest filled level to the valence-band top is 0.29 eV, by two HSE06 runs in our DFT code on r²SCAN+rVV10's structures: the perfect supercell at its one k-point, and the crystal's own cell on a k-mesh. Having only one k-point shifts that level, usually downwards through the exact exchange, and counting the step from it cancels that error.", "A carrier is widely spread in the hybrid. In so small a cell its exchange with itself and the size correction then make its level too deep, so that isn't settled. In our tests such acceptors came out 0.15 to 0.35 eV deeper than measured.", "As the Fermi level rises through the gap, the defect's charge goes from 0 to −1. (0/−1) isn't settled, and came out 0.06 eV above the valence-band top and 0.55 eV below the conduction-band bottom. No positive state was found to be stable in the gap (though the crossing (+1/0) lies only 0.24 eV inside the valence band).", "Counting from the valence-band top, the study from r²SCAN+rVV10's energies, in the same gap, has (0/−1) at 0.02 eV. Not all of that study's levels are settled.", "At a charge of −1, with five unpaired electrons and 84% of the atoms' spin on one Fe, it has 4 Se at 2.41 Å, where Sn had 4 Se at 2.58 Å. At a charge of 0, with four unpaired electrons and 85% of the atoms' spin on one Fe, it has 4 Se at 2.41 Å, where Sn had 4 Se at 2.58 Å.", "In HSE06 some of the charge is in a band at a charge of +2, so that state is left out.", "At a charge of 0 a carrier has a wide orbital, which in so small a cell gains up to 0.11 eV too much by exchange with itself, so it may be bound that much less.", "At least one of VASP's SCFs in the hybrid diverged. Our script discards such an SCF and tries again, with gentler mixing or else by direct minimisation (ALGO = All), which the inputs here may not show. A retry can fail too, or end in an electronic state that isn't the lowest."]}, "run_times": {"this_property": ["Our DFT code, r²SCAN single point, 2 runs (8 atoms): 13 s (4×4×4 k-mesh) and 39 s (432 k-points) on 4 vCPUs (AMD EPYC).", "Our DFT code, r²SCAN single point with band energies, 2 runs (8 atoms, 245 k-points): 19 s (bands at 150 k-points) and 34 s (bands at 542 k-points) on 16 vCPUs (AMD EPYC).", "Our DFT code, r²SCAN single point with band energies, 2 runs (8 atoms): 13 s (5×5×5 k-mesh, bands at 4 k-points) and 25 s (245 k-points, bands at 3 k-points) on 4 vCPUs (AMD EPYC).", "Our DFT code, HSE06 single point, 2 runs (8 atoms, 75 k-points): 51 to 62 s each on 16 vCPUs (AMD EPYC).", "Our DFT code, HSE06 single point with band energies (8 atoms, 75 k-points, bands at 3 k-points): 1.8 min on 16 vCPUs (AMD EPYC).", "Our DFT code, r²SCAN DFPT permittivity and Born charges with their ground state (8 atoms, 4×4×4 k-mesh): 3.4 min on 16 vCPUs (AMD EPYC).", "Our DFT code, r²SCAN DFPT Γ-point phonons with their ground state (8 atoms, 4×4×4 k-mesh): 12 min on 16 vCPUs (AMD EPYC).", "pydefect, finite-size charge corrections, 38 runs: 2 to 3 s each on 4 vCPUs, summing to 79 s.", "Our DFT code, HSE06 single point of the perfect supercell for the step to the valence-band top (48 atoms, 1 k-point): 58 s on 16 vCPUs (Intel Xeon).", "Our DFT code, HSE06 single point with band edges for the step to the valence-band top (8 atoms, 100 k-points): 22 s on 16 vCPUs (Intel Xeon).", "Its runs, timed or not, include those on the perfect crystal, and the semilocal search for the defect's structures."]}}